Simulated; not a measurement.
{"formula": "C18H18Br2N2", "space_group": "P2_1/c", "property": "doping limits", "method": {"name": "r²SCAN+rVV10 supercells of the charged native defects, at one k-point, corrected for their size, and set against HSE06's band edges", "program": "VASP 6.6.1, with our DFT code for the band edges and the permittivity, and pydefect 0.10.1 for the correction", "known_error": "Where two crystals' limits differed by 0.75 eV or more, the one with the lower value had reached the higher measured carrier density in 26 of 26 p-type pairs, mostly against three oxides, and 36 of 47 n-type ones, and in wide gaps the limits can be too hopeful by 0.7 eV or more."}, "notes": ["A limit is the Fermi level at which the first of these native defects costs nothing, and says nothing of whether a dopant dissolves or is shallow. The growth may be as rich in Br as the element is at 0 K, and isn't limited by the hot gas.", "The remaining notes are on the crystal's structure and ground state.", "In a crystal of molecules, the gap in r²SCAN+rVV10 was typically 35 to 45% narrower than by G₀W₀ in our tests."], "caution": "Some of these results are doubtful; see the notes after them.", "structure": {"cell": {"a": 11.136, "b": 9.302, "c": 8.221, "beta": 98.41}, "sites": [["C", "4e", 0.0049, 0.1863, 0.4483], ["C", "4e", 0.0099, 0.0305, 0.2155], ["C", "4e", 0.0559, 0.6169, 0.1899], ["C", "4e", 0.1301, 0.1745, 0.4892], ["C", "4e", 0.1346, 0.0169, 0.2541], ["C", "4e", 0.1866, 0.638, 0.2363], ["C", "4e", 0.193, 0.0906, 0.3905], ["C", "4e", 0.3699, 0.6312, 0.4157], ["C", "4e", 0.433, 0.0105, 0.9675], ["H", "4e", 0.039, 0.0264, 0.8885], ["H", "4e", 0.0463, 0.7514, 0.9766], ["H", "4e", 0.1853, 0.5474, 0.6776], ["H", "4e", 0.1775, 0.2293, 0.596], ["H", "4e", 0.2353, 0.6827, 0.1406], ["H", "4e", 0.3879, 0.7073, 0.5184], ["H", "4e", 0.3868, 0.0607, 0.0617], ["H", "4e", 0.4076, 0.6782, 0.311], ["H", "4e", 0.4224, 0.0838, 0.862], ["N", "4e", 0.2401, 0.6097, 0.3803], ["Br", "4e", 0.3646, 0.0757, 0.4434]], "relaxed_in": "r²SCAN+rVV10", "starting_structure": "a measured one from the Crystallography Open Database"}, "values": {"host_band_gap_eV": 4.16, "p_type_limit_above_valence_band_eV": 1.69, "n_type_limit_below_conduction_band_eV": null, "growth_for_these_limits": "the one that needs the least gas"}, "ground_state": {"method": "r²SCAN+rVV10", "program": "our DFT code", "energy_above_hull_meV_per_atom": 255, "magnetic_order": "none"}, "notes_on_the_results": {"notes": ["The limits are from vacancies of C, H, N and Br; interstitial C, H, N and Br; the antisites C on H, C on N, C on Br, H on C, H on N, H on Br, N on C, N on H, N on Br, Br on C, Br on H and Br on N. Of the sites of C and H, only three each were calculated. Net charges are in brackets, with any spin. The elements' usual charges are no guide here, so each is taken with its electrons paired at growing charges of both signs, up to one that is too great for it, and beyond 4 only as far as its ions' full charges lead. Unpaired electrons are tried where one of those states has a level for them. A listed state needn't be the defect's stable one anywhere in the gap, and at a high charge may include carriers that the host traps beside it. A defect that rebuilds its bonds in a way that wasn't calculated may cost less, which would make a limit too hopeful. The supercell has 160 atoms, and its images lie 12.4 Å apart. There, at one mean-value k-point, away from Γ, VASP relaxed 348 defect structures with PBEsol, and then, with r²SCAN+rVV10, each defect's best at each charge that it held. A relaxation stops, often at its first step in the second functional, once it is predicted to gain under 4 meV more in the first or 8 meV in the second, and that gain is counted. One that runs out of steps may have up to 50 meV left. The size correction (after Kumagai and Oba) uses a static permittivity taken as 2.7 to 4.0 by axis. In our DFT code's perturbation theory with r²SCAN a polar vibration is too near zero in frequency to fix the permittivity, and that vibration is taken as real and very soft.", "Aligned by the mean electrostatic potential, HSE06's valence-band top lies 0.36 eV below r²SCAN+rVV10's, and its conduction-band bottom 0.41 eV above r²SCAN+rVV10's, whose gap is 3.38 eV with the supercell's settings. The chemical potentials are bounded by the crystal's competing phases, calculated in our DFT code with r²SCAN+rVV10 at 0 K, and by H₂ and N₂ at 1000 K and 1 bar, with free energies from CODATA and the NIST-JANAF tables. Any lower form of its own formula is ignored. These energies put the crystal 255 meV per atom above its competing phases of other formulas, so it is taken as level with them, which narrows the chemical potentials' range or fixes them. No growth is in equilibrium with so unstable a crystal. Its own atoms' chemical potentials are on average 0.26 eV higher than those that are used, and one element's may be many times that, which could shift a limit either way.", "p-type limit: 1.69 eV, counted from the valence-band top into the gap. With the Fermi level there, interstitial H (+) costs nothing. This is with chemical potentials, counted from the elements at 0 K, of 0.00 eV for C, −0.32 eV for H, −1.03 eV for N and −1.28 eV for Br, in equilibrium with elemental C, N₂ gas at 1000 K and 1 bar, solid CH₄ from the Materials Project and solid NH₄Br from the Materials Project. By these energies the crystal can't form from H₂ and N₂ at 1000 K and 1 bar (−0.71 eV for H and −1.03 eV for N), so the growth that needs the least of those gases is taken, whether or not it is the best. For p-type doping it is usually the worst.", "In that growth, with the Fermi level at the valence-band top, the formation energies, in the order in which the donors would pin it, are −1.69 eV for interstitial H (+), −1.27 eV for the N vacancy (+), −0.70 eV for N on C (+), 1.12 eV for the H vacancy (+), 1.29 eV for interstitial Br (+), 2.84 eV for Br on H (2+), 2.95 eV for Br on N (2+), 1.55 eV for H on C (+), 1.58 eV for Br on N (+, spin 1/2), 1.76 eV for Br on H (+, spin 1/2), 2.01 eV for interstitial C (+, spin 1/2), 4.09 eV for N on H (2+), 4.11 eV for interstitial C (2+), 2.41 eV for N on Br (+, spin 1/2), 5.49 eV for C on H (2+, spin 1/2), 3.22 eV for N on H (+, spin 1/2), 4.06 eV for C on Br (+), 4.51 eV for interstitial N (+) and 4.54 eV for C on H (+). Where a defect costs more at a greater charge, by these energies it never takes that charge with the Fermi level in the gap. For the C vacancy (2+), the Br vacancy (+), a lower form of interstitial C (2+), a lower form of interstitial N (+), a lower form of C on H (+), C on N (+), a lower form of H on C (+), H on C (3+), H on N (2+), N on Br (2+), Br on C (+), Br on C (3+) and a lower form of Br on H (2+) there is only a rough estimate from PBEsol, by which each would pin the Fermi level later. Interstitial H (+) has 1 N at 1.02 Å.", "n-type limit: not settled, since the atoms didn't settle around one form of H on C (−), which might pin first. The structures that did settle put it at 0.34 eV or more, counted from the conduction-band bottom into the gap. With the Fermi level at that value, the N vacancy (−) costs nothing. This is in the same growth.", "In that growth, with the Fermi level at the conduction-band bottom, the formation energies, in the order in which the acceptors would pin it, are −0.34 eV for the N vacancy (−), −0.58 eV for the C vacancy (2−), −0.21 eV for the C vacancy (−, spin 1/2), −0.19 eV for N on C (−), −0.04 eV for H on C (−), 0.57 eV for interstitial Br (−), 0.76 eV for interstitial H (−), 0.84 eV for C on N (−), 2.08 eV for H on C (2−, spin 1/2), 1.20 eV for N on Br (−, spin 1/2), 4.07 eV for H on C (3−), 2.76 eV for interstitial C (2−), 1.46 eV for the H vacancy (−), 1.55 eV for interstitial C (−, spin 1/2), 1.70 eV for C on H (−), 1.98 eV for interstitial N (−), 4.04 eV for N on H (2−), 2.51 eV for Br on N (−, spin 1/2), 2.79 eV for C on Br (−, spin 1) and 2.96 eV for N on H (−, spin 1/2). Where a defect costs more at a greater charge, by these energies it never takes that charge with the Fermi level in the gap. For the Br vacancy (−), a lower form of interstitial H (−), interstitial N (3−), a lower form of interstitial Br (−), H on N (2−), N on Br (2−), Br on C (−) and Br on C (3−) there is only a rough estimate from PBEsol, by which each would pin the Fermi level later. Around the N vacancy (−), one H atom nearby moves 1.1 Å towards the site, and then has 1 C at 1.09 Å, while 8 other H atoms move 0.6 to 1.0 Å, and two C have formed a bond of 1.49 Å.", "HSE06 often falls short in a gap this wide. DD-RSH-CAM, a hybrid whose exact exchange follows the crystal's screening in r²SCAN, puts the band edges 5.7 eV apart, by our DFT code and without spin–orbit coupling. With its edges in place of HSE06's, the same defects would give a p-type limit of 2.47 eV. In our tests on four oxides and nitrides, published n-type limits lay within about 0.2 eV of DD-RSH-CAM's, and three p-type ones between the two hybrids'.", "The C vacancy (4+), the C vacancy (3+), the H vacancy (3+), the H vacancy (2+), the N vacancy (3+), the N vacancy (2+), the Br vacancy (3+), the Br vacancy (2+), interstitial C (4+), interstitial C (3+), interstitial H (3+), interstitial H (2+), interstitial N (3+), interstitial N (2+), interstitial Br (3+), interstitial Br (2+), C on H (3+), C on N (3+), C on N (2+), C on Br (3+), C on Br (2+), H on C (5+), H on C (4+), H on N (4+), H on N (3+), H on Br (2+), H on Br (+), N on C (3+), N on C (2+), N on H (4+), N on H (3+), N on Br (4+), N on Br (3+), Br on H (4+), Br on H (3+), Br on N (4+) and Br on N (3+) are left out, since each doesn't hold that charge here, and takes electrons from the valence band or from distant atoms. The C vacancy (4−), the C vacancy (3−), the H vacancy (3−), the H vacancy (2−), the N vacancy (3−), the N vacancy (2−), the Br vacancy (3−), the Br vacancy (2−), interstitial C (4−), interstitial C (3−), interstitial H (3−), interstitial H (2−), interstitial Br (3−), interstitial Br (2−), C on H (3−), C on H (2−), C on N (3−), C on N (2−), C on Br (3−), C on Br (2−), H on N (4−), H on N (3−), H on Br (2−), H on Br (−), N on C (3−), N on C (2−), N on H (4−), N on H (3−), N on Br (4−), Br on H (2−), Br on H (−) and Br on N (2−) are left out, since each doesn't hold that charge here, and gives electrons to the conduction band or to distant atoms. Whether a defect holds a charge was tested only in PBEsol or r²SCAN, so a state that is left out might be held with the Fermi level between r²SCAN's band edge and HSE06's. One of the runs for Br on C (+) gave no usable energy, so a cheaper form may have been missed. A hole or an electron in a wide orbital that is made of a band's own states is taken to move with that band's edge from r²SCAN to HSE06. The formation energies above include that change, which is 0.72 eV for interstitial C (2+), 0.72 eV for C on Br (+), 0.36 eV for N on Br (+, spin 1/2), 0.72 eV for Br on H (2+), 0.36 eV for Br on H (+, spin 1/2), 0.72 eV for Br on N (2+) and 0.82 eV for N on H (2−)."]}, "run_times": {"this_property": ["Our DFT code, r²SCAN single point, 2 runs (80 atoms): 9 s (12 k-points) and 15 s (54 k-points) on 16 vCPUs.", "Our DFT code, r²SCAN single point with band energies, 3 runs (80 atoms): from 21 s (12 k-points, bands at 20 k-points) to 30 s (12 k-points, bands at 51 k-points) on 16 vCPUs (Intel Xeon), summing to 74 s.", "Our DFT code, HSE06 single point with band energies (80 atoms, 8 k-points, bands at 1 k-point): 1.9 min on 32 vCPUs (Intel Xeon).", "Our DFT code, r²SCAN DFPT Γ-point phonons, permittivity and Born charges with their ground state (80 atoms, 12 k-points, further k-points of its own for the field's response): 5.4 min on 16 vCPUs (Intel Xeon).", "pydefect, finite-size charge corrections, 391 runs: 1 to 8 s each on 4 vCPUs, summing to 14 min.", "Our DFT code, r²SCAN DFPT permittivity and Born charges with their ground state (80 atoms, 12 k-points, further k-points of its own for the field's response): 50 s on 16 vCPUs (Intel Xeon).", "Our DFT code, RPA@r²SCAN dielectric matrix at one q-point with its ground state (80 atoms, 1 k-point, 3,514 empty bands, 100 eV screening cutoff): 3.9 min on 16 vCPUs (Intel Xeon).", "Our DFT code, DD-RSH-CAM single point (80 atoms, 8 k-points): 3.0 min on 32 vCPUs (Intel Xeon).", "Our DFT code, DD-RSH-CAM's screened stand-in single point with band energies (80 atoms, 8 k-points, bands at 1 k-point): 2.9 min on 32 vCPUs (Intel Xeon).", "Its runs, timed or not, include those on the perfect crystal, and any on an element, but not those behind its hull of competing phases."]}}